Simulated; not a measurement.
{"material": "YNiGe3", "space_group": "Cmmm (65)", "method": "Plane-wave PAW DFT in our DFT code, on a perfect, fully ordered crystal, which may really be disordered, or stable only at another pressure or temperature. The main method, r²SCAN, relaxed it at 0 K within its space group, and searched its primitive cell for a lower electronic or magnetic state. Its Fermi surface is in r²SCAN, PBEsol, LAK (the meta-GGA of Lebeda, Aschebrock and Kümmel), HSE06 and r²SCAN with spin–orbit coupling, all from that structure and any moments, with no further search. Spin–orbit coupling is left out unless it's named. The interpolated bands were cut into sheets at a row of energies, for a thermal mean at 295 K, and Chambers's formula was summed over the electrons' semiclassical orbits on them, without magnetic breakdown. Except in any section on phonons, the scattering isn't calculated. Every state is assumed to have either the same mean free path λ or the same relaxation time, whose size then cancels from the weak-field Hall coefficient. In r²SCAN with spin–orbit coupling the sheets are the program's coarser ones, since the run with the usual ones failed. The Hall tensors for assumed scattering in r²SCAN with spin–orbit coupling, at 295 K, and any bands' parts of them, come instead from further runs, in which our own code summed the weak-field limit of Chambers's formula over the sheets' triangles, with no orbits. Those sheets were cut at the usual accuracy, though in r²SCAN with spin–orbit coupling without the program's optional refinement.", "definitions": "The Hall tensor R is that of E = (R B) × J, and is negative for electrons. Its mean is a third of its trace. The Hall density is 1/|eR|, from that mean, and counts the carriers only for a single round pocket. ρλ is the resistivity times an equal path, and its mean is that of the mean conductivity. The Hall mobility is the size of the mean R over the mean resistivity, so in an anisotropic metal it mixes directions. It's left out where the anisotropy is extreme, or puts it above the mobility for every choice of axes. The ballistic conductance is per area of the named plane. x lies along a, y in the plane of a and b, and z at right angles to both.", "tests": "Our tests, as shares of a Hall tensor's largest component (or of 0.5e-10 m³/C, if that is more), for assumed scattering: in the main method, finer meshes and sheets moved about 4,000 metals' tensors at 0 K by a median 0.3%, about one in 100 by over 10%, and the worst by 56%. Our own sum over the triangles stands in for the orbits where the usual sheets failed, where ρλ differs over tenfold between directions, or where the tensors at 0 and 295 K lie very far apart. In PBEsol, VASP with BoltzTraP2 repeated 131 cells of up to 8 atoms within a median 2.5% for equal paths and 5% for equal times, though a tenth were over about 20% off, and the worst 73%. The finer settings moved the mean transverse magnetoresistance at 100 T nm by a median 0.3% of itself and up to 20%, where it's over 0.001%. HSE06's k-mesh is twice as coarse as the others', and neither it nor the phonons' meshes were tested.", "lab_check": "Our Hall coefficients missed their lab check, which was fixed beforehand for equal paths. In 15 nonmagnetic compounds at room temperature, two of them silicides and none an aluminide, the main method's differed from the measured ones by a median 59%, with one sign wrong, and 5 of 14 elements' signs were wrong too. For equal times the compounds' differed by 57%, with no sign wrong. With the phonons' own scattering they differed by 39%, with no sign wrong, in the 14 that gave a value. Most of the measurements are of films or were read off figures, and three doubtful ones were left out. Other studies of three of our worst misses, which we looked for only afterwards, differ from those used by up to tenfold and lie nearer to ours, so these figures may overstate our errors up to twofold.", "doubts": ["Some of these results are doubtful; see the notes after them."], "with_the_phonons'_scattering": "Its phonons weren't calculated, so its stability is unchecked too.", "Hall_coefficient_at_295_K_for_assumed_scattering_1e-10_m3_C": {"r²SCAN": {"equal_mean_free_paths": {"field along a": -0.062, "field along b": 4.84, "field along c": -3.26, "mean": 0.506}, "equal_relaxation_times": {"field along a": 1.75, "field along b": 2.47, "field along c": 0.489, "mean": 1.57}}, "PBEsol": {"equal_mean_free_paths": {"field along a": -0.23, "field along b": 4.47, "field along c": -3.43, "mean": 0.27}, "equal_relaxation_times": {"field along a": 1.6, "field along b": 2.52, "field along c": 0.298, "mean": 1.47}}, "LAK": {"equal_mean_free_paths": {"field along a": -0.537, "field along b": 5.07, "field along c": -3.37, "mean": 0.386}, "equal_relaxation_times": {"field along a": 1.38, "field along b": 2.72, "field along c": 0.72, "mean": 1.61}}, "HSE06": {"equal_mean_free_paths": {"field along a": -0.217, "field along b": 4.84, "field along c": -4.02, "mean": 0.2}, "equal_relaxation_times": {"field along a": 2.07, "field along b": 2.54, "field along c": 0.388, "mean": 1.67}}, "r²SCAN with spin–orbit coupling": {"equal_mean_free_paths": {"field along a": -0.033, "field along b": 4.86, "field along c": -3.13, "mean": 0.565}, "equal_relaxation_times": {"field along a": 1.77, "field along b": 2.5, "field along c": 0.666, "mean": 1.65}}}, "its_mean_for_equal_paths": {"sign": "All 5 methods with a value have it positive, though they share that assumption.", "range_across_methods_1e-10_m3_C": 0.365, "as_percent_of_their_mean_size": 95.0}, "from_that_mean": {"r²SCAN": {"sign": "as of holes", "Hall_density_1e22_per_cm3": 12.3, "Hall_density_per_atom": 2.2, "Hall_mobility_for_each_nm_of_path_cm2_V_s": 0.239}, "r²SCAN with spin–orbit coupling": {"sign": "as of holes", "Hall_density_1e22_per_cm3": 11.0, "Hall_density_per_atom": 1.97, "Hall_mobility_for_each_nm_of_path_cm2_V_s": 0.265}}, "by_band_in_r²SCAN_for_equal_paths": {"about": "The bands near the Fermi level, upwards in energy, but for those with next to no part. Two that a screw axis sticks together on a face of the zone count as one.", "bands": [{"percent_of_the_conductivity": 17.5, "part_of_the_mean_Hall_coefficient_1e-10_m3_C": 3.67}, {"percent_of_the_conductivity": 51.9, "part_of_the_mean_Hall_coefficient_1e-10_m3_C": -2.01}, {"percent_of_the_conductivity": 30.5, "part_of_the_mean_Hall_coefficient_1e-10_m3_C": -1.15}]}, "magnetoresistance": {"about": "The rise of the resistivity in a field, in % and to no finer than 0.001, for equal paths. It depends only on the field times the path. A mean is over fields and currents along x, y and z. These values have no lab check.", "transverse_mean": {"r²SCAN": {"100 T nm": 2.4, "1000 T nm": 63.0}, "PBEsol": {"100 T nm": 2.4, "1000 T nm": 63.0}, "LAK": {"100 T nm": 2.5, "1000 T nm": 63.0}, "HSE06": {"100 T nm": 2.4, "1000 T nm": 63.0}, "r²SCAN with spin–orbit coupling": {"100 T nm": 2.2, "1000 T nm": 62.0}}, "longitudinal_mean": {"r²SCAN": {"100 T nm": 0.93, "1000 T nm": 17.0}, "PBEsol": {"100 T nm": 0.95, "1000 T nm": 17.0}, "LAK": {"100 T nm": 0.95, "1000 T nm": 17.0}, "HSE06": {"100 T nm": 0.93, "1000 T nm": 17.0}, "r²SCAN with spin–orbit coupling": {"100 T nm": 0.84, "1000 T nm": 17.0}}, "in_r²SCAN_at_100_T_nm": {"field along x": {"current along x": 0.44, "current along y": 3.0, "current along z": 0.71}, "field along y": {"current along x": 3.3, "current along y": 1.9, "current along z": 2.2}, "field along z": {"current along x": 1.4, "current along y": 3.5, "current along z": 0.46}}}, "Fermi_surface": {"r²SCAN": {"rho_lambda_1e-16_ohm_m2": {"along a": 15.4, "along b": 55.7, "along c": 17.1, "mean": 21.2}, "mean_speed_1e5_m_s": 7.45, "ballistic_conductance_1e15_S_m2": {"(001)": 0.415, "(100)": 0.448, "(010)": 0.197, "(110)": 0.441, "(101)": 0.4, "(011)": 0.409, "(111)": 0.398}}, "PBEsol": {"rho_lambda_1e-16_ohm_m2": {"along a": 15.6, "along b": 50.5, "along c": 16.3, "mean": 20.6}, "mean_speed_1e5_m_s": 6.93, "ballistic_conductance_1e15_S_m2": {"(001)": 0.428, "(100)": 0.446, "(010)": 0.21, "(110)": 0.439, "(101)": 0.412, "(011)": 0.423, "(111)": 0.41}}, "LAK": {"rho_lambda_1e-16_ohm_m2": {"along a": 15.8, "along b": 57.9, "along c": 17.2, "mean": 21.6}, "mean_speed_1e5_m_s": 7.58, "ballistic_conductance_1e15_S_m2": {"(001)": 0.411, "(100)": 0.438, "(010)": 0.192, "(110)": 0.431, "(101)": 0.394, "(011)": 0.405, "(111)": 0.392}}, "HSE06": {"rho_lambda_1e-16_ohm_m2": {"along a": 15.5, "along b": 59.5, "along c": 17.1, "mean": 21.5}, "mean_speed_1e5_m_s": 8.83, "ballistic_conductance_1e15_S_m2": {"(001)": 0.413, "(100)": 0.442, "(010)": 0.19, "(110)": 0.436, "(101)": 0.397, "(011)": 0.407, "(111)": 0.394}}, "r²SCAN with spin–orbit coupling": {"rho_lambda_1e-16_ohm_m2": {"along a": 15.5, "along b": 55.8, "along c": 17.1, "mean": 21.3}, "mean_speed_1e5_m_s": 7.38, "ballistic_conductance_1e15_S_m2": {"(001)": 0.414, "(100)": 0.444, "(010)": 0.196, "(110)": 0.438, "(101)": 0.398, "(011)": 0.408, "(111)": 0.396}}}, "at_0_K": {"Hall_coefficient_1e-10_m3_C": {"r²SCAN": {"equal_mean_free_paths": {"field along a": 0.583, "field along b": 5.42, "field along c": -3.65, "mean": 0.787}, "equal_relaxation_times": {"field along a": 1.67, "field along b": 2.5, "field along c": 0.162, "mean": 1.44}}}, "largest_change_of_a_component_with_finer_meshes_and_sheets_in_r²SCAN": {"equal_mean_free_paths": {"1e-10_m3_C": 0.028, "percent_of_the_largest_component": 0.5}, "equal_relaxation_times": {"1e-10_m3_C": 0.007, "percent_of_the_largest_component": 0.3}}}, "copper_calculated_likewise": {"Hall_coefficient_at_295_K_1e-10_m3_C": {"with_the_phonons'_scattering": {"r²SCAN": -0.399, "PBEsol": -0.389, "RPBE": -0.477}, "equal_mean_free_paths": {"r²SCAN": -0.357, "PBEsol": -0.358, "LAK": -0.35, "HSE06": -0.375}, "equal_relaxation_times": {"r²SCAN": -0.452, "PBEsol": -0.453, "LAK": -0.444, "HSE06": -0.472}}, "transverse_magnetoresistance_at_100_T_nm_percent": {"r²SCAN": 0.027, "PBEsol": 0.027, "LAK": 0.027, "HSE06": 0.028}}, "structure_in_r²SCAN": {"conventional_cell": {"lengths_A": [4.0721, 21.4873, 4.0828], "angles_deg": [90.0, 90.0, 90.0]}, "primitive_vectors_A": [[2.0361, -10.7436, 0.0], [2.0361, 10.7436, 0.0], [0.0, 0.0, 4.0828]], "fractional_sites": [["Y", 0.8313, 0.1687, 0.0], ["Y", 0.1687, 0.8313, 0.0], ["Ni", 0.61, 0.39, 0.5], ["Ni", 0.39, 0.61, 0.5], ["Ge", 0.5572, 0.4428, 0.0], ["Ge", 0.4428, 0.5572, 0.0], ["Ge", 0.9426, 0.0574, 0.5], ["Ge", 0.0574, 0.9426, 0.5], ["Ge", 0.7163, 0.2837, 0.5], ["Ge", 0.2837, 0.7163, 0.5]]}, "notes_on_the_results": {"doubts": ["In HSE06 the program warned of a possible lower state, with a gap or unpaired spins, though true metals can get that warning too. None was searched for.", "For a field along at least one axis, the Hall coefficient's sign depends on the scattering.", "In r²SCAN its bands' parts of the mean Hall coefficient for equal paths nearly cancel, so unequal scattering could change even its sign.", "In r²SCAN its ρλ differs 3.6-fold between directions, so a polycrystal's Hall coefficient can lie far from this mean."]}, "run_times": ["r²SCAN relaxation of the crystal, with a search for lower electronic states, in our DFT code (10 atoms): 501 s on 32 vCPUs (AMD EPYC 9755).", "r²SCAN Fermi sheets at 295 K, with their orbits in a magnetic field, in our DFT code (10 atoms): 403 s on 16 vCPUs (Intel Xeon).", "r²SCAN Fermi sheets at 0 K, with their orbits in a magnetic field, in our DFT code, 2 runs (10 atoms): 89 to 105 s each on 16 vCPUs (AMD EPYC, AMD EPYC 9755).", "PBEsol Fermi sheets at 295 K, with their orbits in a magnetic field, in our DFT code (10 atoms): 318 s on 16 vCPUs (Intel Xeon).", "LAK Fermi sheets at 295 K, with their orbits in a magnetic field, in our DFT code (10 atoms): 461 s on 16 vCPUs (Intel Xeon).", "HSE06 Fermi sheets at 295 K, with their orbits in a magnetic field, in our DFT code (10 atoms): 385 s on 16 vCPUs (Intel Xeon).", "r²SCAN with spin–orbit coupling Fermi sheets at 295 K, with their orbits in a magnetic field, in our DFT code, in which at least one calculation stopped for want of memory: 264 s on 16 vCPUs (AMD EPYC).", "r²SCAN with spin–orbit coupling Fermi sheets at 295 K, with their orbits in a magnetic field, in our DFT code (10 atoms): 107 s on 16 vCPUs (AMD EPYC).", "r²SCAN with spin–orbit coupling Fermi sheets at 295 K, for the sum over their triangles, in our DFT code (10 atoms): 309 s on 16 vCPUs (Intel Xeon)."]}